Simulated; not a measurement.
{"series": "Exchange of hydroxide, oxide or water for Cl⁻, and a proton, to give Zr(IV) with 1 × chloride, at a net charge of q", "what_changes": "the net charge q, by protons", "about": "These values are gathered from the members' own records, and the series may have further members that aren't given here. A pair of members is compared in the methods that have both. The methods disagree on it if two put it in opposite orders, each by more than any stated margin, and it's otherwise too close to tell if one is within that margin. Signs are counted likewise. A percentage is null where the mean size is within the margin. Agreement between methods doesn't show that they're right.", "quantities": [{"quantity": "log₁₀ K of exchange, with 12 outer waters", "methods_and_checks": ["Single points in def2-TZVPD and SMD water, with any CCSD(T) in a local approximation (DLPNO) and near its basis limit, on B3LYP-D4's structures and vibrations of the lowest forms that a learned potential proposed, at 25 °C. Any CCSD(T) has ωB97M-V's outer waters. All methods share their arrangements, which scatter by about 6 kJ/mol a solute, so small differences between members may be chance. We found too few measured constants of this sort to check it. As a rough guide, this is the check of our binding constants. Against 553 binding constants that were measured, or follow from measured constants, ωB97M-V's values with 12 outer waters were 2.5 powers of ten off on average (50% of their mean size), with a mean error of +1.8."], "members": [{"member": "q = +2", "note": "[Zr(OH)₂(H₂O)₆]²⁺ + Cl⁻ + H⁺ ⇌ [ZrCl(OH)(H₂O)₆]²⁺ + H₂O.", "ωB97M-V": -1.2, "PBE0-D3(BJ)": -0.8, "r²SCAN-D4": -2.5, "CCSD(T)": 0.6}, {"member": "q = 0", "note": "[Zr(OH)₄(H₂O)₂] + Cl⁻ + H⁺ ⇌ [ZrCl(OH)₃(H₂O)₂] + H₂O.", "ωB97M-V": 2.4, "PBE0-D3(BJ)": 1.6, "r²SCAN-D4": -0.1, "CCSD(T)": 4.1}], "agreement": {"margin": 0.5, "all methods": {"on_each_member's_sign": {"agree": 0, "disagree": 1, "too_close_to_tell": 1}, "on_each_pair's_order": {"agree": 1, "disagree": 0}}, "PBE0-D3(BJ) against ωB97M-V": {"on_each_member's_sign": {"agree": 2, "disagree": 0}, "on_each_pair's_order": {"agree": 1, "disagree": 0}, "mean_difference": -0.2, "mean_absolute_difference_as_percent_of_the_mean_size": 33.3, "mean_absolute_difference_in_changes_between_members_as_percent_of_their_mean_size": 33.3}, "r²SCAN-D4 against ωB97M-V": {"on_each_member's_sign": {"agree": 1, "disagree": 0, "too_close_to_tell": 1}, "on_each_pair's_order": {"agree": 1, "disagree": 0}, "mean_difference": -1.9, "mean_absolute_difference_as_percent_of_the_mean_size": 105.6, "mean_absolute_difference_in_changes_between_members_as_percent_of_their_mean_size": 33.3}, "CCSD(T) against ωB97M-V": {"on_each_member's_sign": {"agree": 1, "disagree": 1}, "on_each_pair's_order": {"agree": 1, "disagree": 0}, "mean_difference": 1.75, "mean_absolute_difference_as_percent_of_the_mean_size": 97.2, "mean_absolute_difference_in_changes_between_members_as_percent_of_their_mean_size": 2.8}}}, {"quantity": "log₁₀ K of exchange, with no outer waters", "methods_and_checks": ["Single points in def2-TZVPD and SMD water, with any CCSD(T) in a local approximation (DLPNO) and near its basis limit, on B3LYP-D4's structures and vibrations of the lowest forms that a learned potential proposed, at 25 °C. Each species' form was chosen by ωB97M-V, allowing for outer waters, and so needn't be its lowest without them, or in another method. We found too few measured constants of this sort to check it. As a rough guide, this is the check of our binding constants. Against 553 binding constants that were measured, or follow from measured constants, ωB97M-V's values with no outer waters were 9.3 powers of ten off on average (185% of their mean size), with a mean error of +9.3."], "members": [{"member": "q = +2", "note": "[Zr(OH)₂(H₂O)₆]²⁺ + Cl⁻ + H⁺ ⇌ [ZrCl(OH)(H₂O)₆]²⁺ + H₂O.", "ωB97M-V": 4.4, "PBE0-D3(BJ)": 7.7, "r²SCAN-D4": 6.2, "LC-ωPBE-D3(BJ)": 8.0, "CCSD(T)": 7.8}, {"member": "q = 0", "note": "[Zr(OH)₄(H₂O)₂] + Cl⁻ + H⁺ ⇌ [ZrCl(OH)₃(H₂O)₂] + H₂O.", "ωB97M-V": 9.5, "PBE0-D3(BJ)": 12.9, "r²SCAN-D4": 11.6, "LC-ωPBE-D3(BJ)": 13.0, "CCSD(T)": 12.9}], "agreement": {"margin": 0.5, "all methods": {"on_each_member's_sign": {"agree": 2, "disagree": 0}, "on_each_pair's_order": {"agree": 1, "disagree": 0}}, "PBE0-D3(BJ) against ωB97M-V": {"on_each_member's_sign": {"agree": 2, "disagree": 0}, "on_each_pair's_order": {"agree": 1, "disagree": 0}, "mean_difference": 3.35, "mean_absolute_difference_as_percent_of_the_mean_size": 48.2, "mean_absolute_difference_in_changes_between_members_as_percent_of_their_mean_size": 2.0}, "r²SCAN-D4 against ωB97M-V": {"on_each_member's_sign": {"agree": 2, "disagree": 0}, "on_each_pair's_order": {"agree": 1, "disagree": 0}, "mean_difference": 1.95, "mean_absolute_difference_as_percent_of_the_mean_size": 28.1, "mean_absolute_difference_in_changes_between_members_as_percent_of_their_mean_size": 5.9}, "LC-ωPBE-D3(BJ) against ωB97M-V": {"on_each_member's_sign": {"agree": 2, "disagree": 0}, "on_each_pair's_order": {"agree": 1, "disagree": 0}, "mean_difference": 3.55, "mean_absolute_difference_as_percent_of_the_mean_size": 51.1, "mean_absolute_difference_in_changes_between_members_as_percent_of_their_mean_size": 2.0}, "CCSD(T) against ωB97M-V": {"on_each_member's_sign": {"agree": 2, "disagree": 0}, "on_each_pair's_order": {"agree": 1, "disagree": 0}, "mean_difference": 3.4, "mean_absolute_difference_as_percent_of_the_mean_size": 48.9, "mean_absolute_difference_in_changes_between_members_as_percent_of_their_mean_size": 0.0}}}, {"quantity": "the product's shortest bond from the centre to that ligand, in Å", "methods_and_checks": ["B3LYP-D4 in C-PCM water, with no outer waters. Each species' form was chosen by ωB97M-V, allowing for outer waters, and so needn't be its lowest without them, or in another method."], "members": [{"member": "q = +2", "note": "In [ZrCl(OH)(H₂O)₆]²⁺.", "B3LYP-D4": 2.511}, {"member": "q = 0", "note": "In [ZrCl(OH)₃(H₂O)₂].", "B3LYP-D4": 2.56}]}]}